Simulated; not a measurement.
{"formula": "FeNi9Ge2", "space_group": "P4/mmm", "property": "plasma frequency and Fermi velocity", "method": {"name": "r²SCAN", "program": "The DFT code and BoltzTraP2 26.3.1", "known_error": "In our tests on 28 metals, its plasma frequencies missed the measured ones by 13% in the median and were mostly too high, most of all in the magnets Fe and FeSn, at 1.7 and 2.6 times the measured."}, "notes": ["BoltzTraP2 interpolated the bands from 164 irreducible k-points. The sums over the Fermi surface are at 300 K, without spin–orbit coupling. The plasma frequency is Drude's, unscreened. All electrons are taken to have one mean free path λ, which isn't calculated. Correlations that make electrons heavier are left out.", "These are the figures of the magnetic order that is given, and can change much with that order.", "The remaining notes are on the crystal's structure and ground state.", "r²SCAN puts the magnetic metals Cr, Fe and Co too low in energy beside many of their compounds, so one that has been made can seem unstable, most of all where that element is among its competing phases.", "r²SCAN can give a metal moments that are too large, or that the real one lacks, and can choose the wrong order."], "caution": "The crystal's structure or ground state is in some doubt; see the notes after the results.", "values": {"plasma_frequency_eV": 2.49, "rms_fermi_velocity_1e5_m_per_s": 2.45, "resistivity_times_mean_free_path_1e-16_ohm_m2": 26.1, "lowest_plasma_frequency_eV": 2.07, "highest_plasma_frequency_eV": 2.68, "resistivity_times_mean_free_path_along_best_axis_1e-16_ohm_m2": 23.1, "resistivity_times_mean_free_path_along_worst_axis_1e-16_ohm_m2": 35.3, "spin_polarisation_of_current_percent": 65}, "structure": {"cell": {"a": 3.536, "c": 10.551}, "sites": [["Fe", "1a", 0, 0, 0], ["Ni", "1c", 0.5, 0.5, 0], ["Ni", "2e", 0, 0.5, 0.5], ["Ni", "2h", 0.5, 0.5, 0.3334], ["Ni", "4i", 0, 0.5, 0.1639], ["Ge", "2g", 0, 0, 0.3328]], "relaxed_in": "r²SCAN", "starting_structure": "a calculated one from the Alexandria database"}, "ground_state": {"method": "r²SCAN", "program": "dft", "energy_above_hull_meV_per_atom": 12, "magnetic_order": "ferromagnetic", "kind_of_order_is_decided_in_this_method": false}, "notes_on_the_results": {"notes": ["The plasma frequency is 2.68 eV in the ab plane and 2.07 along c, with a root mean square of 2.49.", "The resistivity times λ is 23.1 × 10⁻¹⁶ Ω m² in the ab plane and 35.3 along c, with a harmonic mean of 26.1.", "The mean plasma frequency is 2.26 eV for the majority spin and 1.04 eV for the minority spin, which add in squares. In these sums the two spins have 0.10 and 0.34 states per eV and atom, with root-mean-square velocities of 4.73 and 1.16 × 10⁵ m/s. With one relaxation time, the current's spin polarisation is 65%, in favour of the majority spin.", "The remaining notes are on the crystal's structure and ground state.", "The magnetic order is undecided, since the lowest states are too close to rank with confidence."]}, "run_times": {"this_property": ["r²SCAN single point with band energies, 3 runs (12 atoms, 784 k-points, spin-polarised): from 21 s (bands at 72 k-points) to 41 s (bands at 320 k-points) on 16 vCPUs (AMD EPYC), summing to 89 s.", "BoltzTraP2, band interpolation and Boltzmann transport, 2 runs (12 atoms, 21 bands): 8 s (72 irreducible k-points) and 10 s (164 irreducible k-points) on 4 vCPUs (AMD EPYC).", "Together these used 25 vCPU-minutes."]}}